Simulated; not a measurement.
{"formula": "Tl3NpBr6", "space_group": "P2_1/c", "property": "Bader charges", "method": {"name": "r²SCAN+U (U = 1 eV on Np), with Bader's analysis of the density", "program": "our DFT code", "known_error": "In our tests on over 100 crystals, our DFT code's and VASP's mean charges of an element differed by 0.01 e in the median, and by about 0.3 e at most, in perchlorates, where our DFT code's match a calculation with all the electrons."}, "notes": ["A Bader charge is not an oxidation state: in a salt it's usually smaller, and in an alloy it also counts how the atoms share the space.", "Our own script averages the atoms' charges, and gives any maximum of the density on a bond between two like atoms of a non-metal or metalloid to those atoms.", "The values leave out spin–orbit coupling.", "The remaining notes are on the crystal's structure and ground state.", "The ground state's moments on neptunium are the spins alone, without the orbital moments that spin–orbit coupling brings. The real moments on neptunium, and their order, may be quite different, or they may vanish.", "With spin–orbit coupling a gap in r²SCAN+U is usually too narrow, so it needn't be nearer the real one than the gap without.", "r²SCAN+U can choose the wrong magnetic order, or give one to a crystal that really has none."], "caution": "The crystal's structure or ground state is in some doubt; see the notes after the results.", "values": {"mean_charges_e": {"Tl": 0.72, "Np": 1.99, "Br": -0.69}, "mean_basin_volumes_Å3": {"Tl": 33.7, "Np": 22.1, "Br": 41.2}}, "structure": {"cell": {"a": 7.675, "b": 8.714, "c": 13.042, "beta": 120.99}, "sites": [["Tl", "2a", 0, 0, 0], ["Tl", "4e", 0.1973, 0.0909, 0.7369], ["Np", "2d", 0.5, 0, 0.5], ["Br", "4e", 0.1345, 0.1657, 0.4477], ["Br", "4e", 0.2686, 0.7153, 0.4206], ["Br", "4e", 0.4146, 0.0682, 0.2603]], "relaxed_in": "r²SCAN+U (U = 1 eV on Np)", "starting_structure": "a calculated one from the Alexandria database"}, "ground_state": {"method": "r²SCAN+U", "program": "our DFT code", "energy_above_hull_meV_per_atom": 28, "magnetic_order": "ferromagnetic", "kind_of_order_is_decided_in_this_method": false}, "notes_on_the_results": {"notes": ["The remaining notes are on the crystal's structure and ground state.", "The magnetic order is undecided, since the lowest states are too close to rank with confidence. The spins lie 7.7 Å or more apart and hardly couple, so they would be paramagnetic at all but the lowest temperatures."]}, "run_times": {"this_property": ["Our DFT code, r²SCAN+U single point with Bader charges (20 atoms, 60 k-points, spin-polarised): 91 s on 16 vCPUs (Intel Xeon)."]}}